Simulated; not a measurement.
{"formula": "Pt3AlO8", "space_group": "R-3m", "property": "electric field gradients and quadrupole couplings", "method": {"name": "r²SCAN+rVV10", "program": "dft", "known_error": "In our tests on 74 crystals, none a known magnet or with a U, 83 quadrupole couplings lay typically 10% from the measured ones, but small ones can be far off, and in four salts with nearly degenerate d orbitals Fe's Mössbauer splittings were mostly 1.6 to 3 times too large."}, "notes": ["The gradients are for atoms at rest. Vzz is the tensor's principal value of largest size. A coupling is the size of eQVzz/h, for the isotope's tabulated quadrupole moment Q (Stone, IAEA, INDC(NDS)-0833, 2021). A site's number counts its element's sites in the structure's order.", "Spin–orbit coupling is left out, which can move the gradients at and beside Pt. In our tests it moved some heavy elements' by next to nothing, and Bi's in Bi₂Se₃ by over half.", "The gradients are those of the magnetic state, whose order, uneven filling of the orbitals or slight distortion can give a site a gradient or an asymmetry that the structure's symmetry forbids. Where it makes a site's atoms differ, the largest is given. An NQR line leaves out the hyperfine field of that order, which would split it.", "The remaining notes are on the crystal's structure and ground state.", "Without a U, r²SCAN+rVV10 can turn an insulating oxide or halide with moments into a metal.", "r²SCAN+rVV10 can give a metal moments that are too large, or that the real one lacks, and can choose the wrong order."], "caution": "Some of these results are doubtful; see the notes after them.", "values": {"sites": {"Pt": {"Vzz_1e21_V_per_m2": null}, "Al": {"Vzz_1e21_V_per_m2": 2.16, "asymmetry": 0.0, "Vzz_axis": "along c", "isotope": "27Al", "quadrupole_coupling_size_MHz": 7.65, "highest_NQR_line_MHz": 2.3}, "O1": {"Vzz_1e21_V_per_m2": -6.33, "asymmetry": 0.0, "isotope": "17O", "quadrupole_coupling_size_MHz": 3.92, "highest_NQR_line_MHz": 1.17}, "O2": {"Vzz_1e21_V_per_m2": -11.1, "asymmetry": 0.41, "isotope": "17O", "quadrupole_coupling_size_MHz": 6.86, "highest_NQR_line_MHz": 2.0}}}, "structure": {"cell": {"a": 6.08, "c": 12.816}, "sites": [["Pt", "9d", 0.5, 0, 0.5], ["Al", "3b", 0, 0, 0.5], ["O", "6c", 0, 0, 0.242], ["O", "18h", 0.1619, 0.8381, 0.5723]], "relaxed_in": "r²SCAN+rVV10", "starting_structure": "a calculated one from the Alexandria database"}, "ground_state": {"method": "r²SCAN+rVV10", "program": "dft", "energy_above_hull_meV_per_atom": 162, "magnetic_order": "ferromagnetic", "kind_of_order_is_decided_in_this_method": false}, "notes_on_the_results": {"notes": ["In 10²¹ V/m², Vzz comes out as +11.6 (asymmetry 0.11) at Pt. That isn't given as a value, since it's what is left of large parts that cancel, on which our codes have disagreed.", "By Löwdin's projections, Al's p orbital along the axis of Vzz holds 0.39 electrons, and the two across it 0.45 each on average. These counts move charge from anions to cations, so they compare only between sites with like neighbours, and to about 0.03 electron. In our tests an imbalance of under 0.2 electron followed the gradient poorly.", "At O1 and O2, a coarser mesh of k-points may change the gradient by up to a quarter, or by 0.04 × 10²¹ V/m² where it is small.", "The remaining notes are on the crystal's structure and ground state.", "The magnetic order is undecided, since a rougher run with opposed spins, which are slight within the atomic spheres, ended near or below parallel spins and wasn't followed up.", "The ground state's Fermi level lies about 0.2 eV below a gap of about 2.0 eV, with 1 hole between them for every 12 atoms.", "Spin–orbit coupling takes the ground state's density of states at the Fermi level from 0.32 to 0.41 per eV per atom."]}, "run_times": {"this_property": ["r²SCAN+rVV10 single point with electric field gradients, 2 runs (12 atoms, spin-polarised): 22 s (676 k-points) and 45 s (12×12×12 k-mesh) on 16 vCPUs (Intel Xeon).", "r²SCAN+rVV10 single point (12 atoms, 676 k-points, spin-polarised): 28 s on 16 vCPUs (Intel Xeon).", "Together these used 25 vCPU-minutes."]}}